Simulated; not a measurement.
{"material": "amorphous SiO₂/largely crystalline HfO₂ with an oxide layer of 75% Ba and 25% Gd", "family": "dipole layers between amorphous silica and largely crystalline hafnia", "design": {"dopant": "Gd", "codopant": "Ba", "share": 75}, "added_cations_1e14_per_cm2": {"Ba": 5.44, "Gd": 1.81}, "method": "Learned potentials made this structure. NEP89 quenched the two films, and PET-MAD relaxed them, and then, with every mass set to 25 u, melted the middle of the stack at 5000 K, held it at 3200 K for 4.5 ps, cooled it to 1400 K in 9 ps and then to 100 K, and relaxed it. r²SCAN in VASP at 420 eV (PAW, Γ point, dipole correction) then relaxed it for up to 12 steps, towards 0.12 eV/Å. Atoms tagged 0 stayed where the potentials put them, and those tagged 2 moved as one body. A threshold shift is the vacuum step of a blank, which is the same stack with a layer of HfO₂, less this stack's. The learned potential is poor for open 4f shells, so it melted Y in place of Gd, and only the DFT relaxation tells the two apart. There Gd is trivalent, with its 4f electrons held in the core, so their levels are left out of the gap. Our DFT code has no PAW file of Eu, Gd or Yb with 4f in the core, so VASP calculated these cells. The undoped ones are our DFT code's.", "check_against_measurements": "This method missed its check: for six elements, differences between mean shifts were 0.32 V off, where 0.25 was allowed and predicting no change gives 0.44. That supports a large change's direction, and not its size. The other quantities are unchecked. No measured shift was compared for Ba. Measured with Gd alone, in other stacks: about −0.35 V from a cap of unknown dose, though +0.11 V without the gate's silicon overlayer (Caraveo-Frescas et al., Applied Physics Letters, 2012).", "limits": "There is no silicon channel, gate metal or fixed charge, and the layer was put at the interface by hand. The potentials have no explicit long-range electrostatics. PET-MAD's energies favour large dipoles more than r²SCAN's do, so it probably exaggerates differences between layers. The slab's free faces can set its gap. The melt's height is fixed by an assumed volume for each oxide, which the added thickness mostly repeats.", "note": "This is one small glass. Its step scatters from glass to glass by 0.6 to 1.2 V, depending on the layer, so only the mean of many is a prediction. A state's shares are of its weight inside VASP's PAW spheres, and another division would give other shares.", "zero_of_the_shifts": "The blank only adds HfO₂ to HfO₂, which should shift nothing, yet its vacuum step lies 0.26 ± 0.05 V from that of the stack with no layer, for an unknown cause. So the zero of these shifts is unsure by about that much, and those from the blank were mostly more negative than the measured ones.", "threshold_shift_of_all_cells_V": {"mean": -1.005, "standard_error": 0.079, "cells": 126, "mean_from_the_stack_with_no_layer": -0.74}, "r2SCAN": {"vacuum_step_hafnia_less_silica_eV": -0.128, "slab_gap_eV": 3.85, "highest_filled_state_shares": {"Si": 0.0, "O": 0.94, "Hf": 0.04, "Ba": 0.01, "Gd": 0.01}, "lowest_empty_state_shares": {"Si": 0.25, "O": 0.49, "Hf": 0.07, "Ba": 0.05, "Gd": 0.13}, "threshold_shift_V": -1.954, "largest_force_left_eV_per_angstrom": 0.112, "dopants": {"Ba": {"effective_coordination_number": 6.0, "oxygen_bond_angstrom": 2.725, "share_of_its_oxygens_on_Si": 0.65, "share_of_its_oxygens_on_Hf": 0.48}, "Gd": {"effective_coordination_number": 4.47, "oxygen_bond_angstrom": 2.249, "share_of_its_oxygens_on_Si": 0.6, "share_of_its_oxygens_on_Hf": 0.5}}, "Si_O_Si_bridges": 41, "oxygens_on_one_Si": 14, "O_O_bonds": 0}, "structure_from_the_learned_potentials": {"cell_angstrom": [10.5, 10.5, 30.0], "elements": "Si Si Si O O Si O Si O O O O O Si O Si O Si O O O Si O O Si O O O O O Si Si Si O Si Si O Si O O O O Si O Si O O O O O Si Si O O O Si Si O O O Si O O Si O O O O O O O O Hf O O O Hf O O O O O O O O O O O Hf Hf O O O O Hf O Hf Hf Hf Hf Hf O O O O Hf O Hf O Hf Hf O O O O Hf O O Hf O Hf Hf Hf O O Hf Hf O Hf Hf O O O O Hf O O O O O O O O O Ba Ba Ba O O O Ba O O Ba O Gd Gd Ba O O O", "tags": "10000010011110101010001000001111110011000001101000111111111011110110100012221221221222211111122111212121121212221121112221122111221221211122122111111111111111111", "positions_angstrom": [[2.605, 5.827, 11.322], [4.351, 6.326, 9.041], [2.448, 8.462, 8.192], [2.838, 4.144, 6.352], [7.627, 9.33, 5.494], [5.653, 1.527, 7.942], [5.058, 0.885, 9.299], [7.677, 0.293, 6.189], [6.146, 0.677, 6.622], [0.676, 7.034, 14.196], [2.807, 8.48, 14.59], [8.344, 5.207, 12.466], [4.079, 6.077, 10.623], [7.079, 5.138, 6.295], [7.127, 8.542, 12.021], [1.261, 4.443, 6.602], [9.775, 5.27, 10.118], [0.442, 7.311, 6.543], [5.103, 9.172, 10.692], [1.574, 8.473, 6.809], [0.241, 3.421, 5.801], [9.214, 2.897, 6.117], [8.669, 8.342, 14.109], [8.537, 1.519, 5.458], [8.112, 7.9, 6.125], [5.745, 7.101, 8.883], [7.882, 7.853, 7.746], [10.353, 6.924, 7.994], [9.504, 7.511, 11.686], [9.095, 10.174, 12.229], [1.598, 9.628, 10.886], [8.668, 8.638, 12.544], [3.039, 3.64, 13.422], [1.604, 6.063, 10.102], [7.291, 6.694, 8.735], [4.309, 4.074, 7.031], [4.991, 8.637, 13.337], [4.43, 8.12, 14.781], [3.362, 9.729, 8.54], [4.557, 2.524, 7.343], [8.149, 4.062, 5.733], [8.451, 0.153, 7.607], [8.473, 1.536, 8.475], [1.323, 9.027, 12.383], [4.155, 10.203, 9.875], [7.405, 5.312, 7.886], [1.587, 8.557, 9.633], [3.285, 7.091, 8.107], [7.002, 2.208, 8.545], [9.685, 7.836, 5.69], [5.791, 9.462, 12.157], [8.888, 6.059, 11.235], [7.676, 4.128, 16.657], [2.728, 6.929, 12.484], [9.87, 2.12, 12.202], [9.725, 0.851, 11.274], [7.724, 2.618, 16.028], [8.752, 1.248, 10.035], [0.497, 0.228, 10.538], [4.376, 4.826, 8.465], [1.786, 7.849, 13.433], [4.815, 6.605, 15.01], [7.632, 6.492, 10.277], [0.409, 5.707, 9.063], [0.984, 4.418, 8.222], [2.984, 10.482, 10.947], [5.866, 0.465, 12.598], [9.368, 2.627, 7.715], [7.865, 9.015, 16.95], [7.318, 6.586, 5.56], [1.026, 5.926, 5.964], [5.529, 4.662, 6.105], [1.009, 10.174, 20.233], [3.796, 6.486, 22.719], [6.283, 1.24, 24.478], [3.796, 9.986, 22.721], [9.095, 1.638, 19.115], [6.326, 6.487, 22.522], [1.078, 6.482, 22.543], [7.516, 1.062, 20.167], [6.282, 4.738, 24.476], [3.484, 1.233, 24.539], [9.958, 10.225, 18.824], [8.723, 8.234, 24.542], [1.038, 4.733, 24.499], [6.283, 8.243, 24.472], [9.052, 2.98, 22.727], [10.319, 4.786, 16.415], [6.257, 9.945, 20.444], [6.127, 8.518, 17.67], [5.039, 8.239, 20.905], [2.623, 4.939, 17.515], [10.388, 8.18, 16.788], [6.325, 9.994, 22.518], [2.335, 6.484, 24.122], [4.877, 9.014, 16.055], [0.978, 6.384, 20.469], [9.069, 4.804, 18.027], [10.17, 1.231, 23.022], [1.532, 3.477, 16.839], [7.576, 9.985, 24.106], [5.111, 6.855, 18.37], [1.08, 9.985, 22.541], [5.054, 1.163, 20.858], [5.237, 4.699, 20.807], [2.334, 2.982, 24.122], [7.392, 8.616, 19.44], [10.167, 4.731, 23.024], [5.264, 10.078, 18.63], [7.576, 6.484, 24.109], [2.335, 9.984, 24.123], [9.052, 9.982, 22.725], [2.379, 9.972, 18.862], [3.001, 2.043, 17.292], [6.327, 2.983, 22.519], [1.291, 3.246, 20.476], [4.641, 3.796, 13.461], [8.181, 6.544, 17.523], [7.575, 2.981, 24.108], [3.483, 8.234, 24.538], [4.914, 4.736, 23.003], [6.26, 2.941, 20.3], [4.351, 6.472, 20.164], [1.08, 2.978, 22.54], [3.798, 2.985, 22.723], [9.196, 8.198, 18.426], [3.743, 1.104, 18.884], [2.445, 4.845, 20.464], [4.913, 8.238, 23.0], [4.915, 1.236, 23.002], [0.084, 8.332, 20.729], [1.039, 8.235, 24.499], [8.722, 4.731, 24.54], [10.254, 6.391, 18.88], [10.168, 8.234, 23.024], [8.054, 3.514, 19.389], [8.426, 1.677, 17.206], [2.379, 1.557, 20.289], [1.039, 1.235, 24.499], [8.725, 1.23, 24.541], [10.362, 1.382, 20.812], [9.053, 6.483, 22.73], [3.482, 4.735, 24.537], [0.758, 1.953, 15.658], [4.976, 4.426, 16.655], [9.667, 10.452, 15.628], [4.088, 0.959, 14.818], [10.364, 4.677, 20.96], [2.412, 2.166, 13.27], [6.247, 2.181, 15.556], [5.821, 6.072, 12.695], [2.41, 4.429, 12.067], [5.16, 2.659, 18.751], [2.326, 7.437, 17.211], [2.239, 4.167, 14.783], [9.438, 6.787, 15.461], [0.299, 3.027, 13.951], [7.134, 2.581, 12.682], [8.688, 2.551, 14.707], [2.6, 7.31, 19.799], [0.231, 3.134, 18.618]]}, "structure_after_r2SCAN": {"cell_angstrom": [10.5, 10.5, 30.0], "elements": "Si Si Si O O Si O Si O O O O O Si O Si O Si O O O Si O O Si O O O O O Si Si Si O Si Si O Si O O O O Si O Si O O O O O Si Si O O O Si Si O O O Si O O Si O O O O O O O O Hf O O O Hf O O O O O O O O O O O Hf Hf O O O O Hf O Hf Hf Hf Hf Hf O O O O Hf O Hf O Hf Hf O O O O Hf O O Hf O Hf Hf Hf O O Hf Hf O Hf Hf O O O O Hf O O O O O O O O O Ba Ba Ba O O O Ba O O Ba O Gd Gd Ba O O O", "tags": "10000010011110101010001000001111110011000001101000111111111011110110100012221221221222211111122111212121121212221121112221122111221221211122122111111111111111111", "positions_angstrom": [[2.592, 5.976, 11.302], [4.351, 6.326, 9.041], [2.448, 8.462, 8.192], [2.838, 4.144, 6.352], [7.627, 9.33, 5.494], [5.653, 1.527, 7.942], [5.068, 0.892, 9.289], [7.677, 0.293, 6.189], [6.146, 0.677, 6.622], [0.779, 7.272, 14.146], [2.924, 8.791, 14.379], [8.528, 5.339, 12.532], [4.086, 6.071, 10.621], [7.079, 5.138, 6.295], [7.23, 8.767, 11.673], [1.261, 4.443, 6.602], [9.819, 5.278, 10.128], [0.442, 7.311, 6.543], [5.006, 9.156, 10.658], [1.574, 8.473, 6.809], [0.241, 3.421, 5.801], [9.214, 2.897, 6.117], [8.564, 8.419, 13.899], [8.537, 1.519, 5.458], [8.112, 7.9, 6.125], [5.745, 7.101, 8.883], [7.882, 7.853, 7.746], [10.353, 6.924, 7.994], [9.561, 7.63, 11.53], [9.205, 10.31, 12.209], [1.57, 9.772, 10.798], [8.702, 8.772, 12.359], [3.057, 3.795, 13.347], [1.634, 6.14, 10.034], [7.291, 6.694, 8.735], [4.309, 4.074, 7.031], [5.237, 8.636, 13.238], [4.499, 8.293, 14.645], [3.362, 9.729, 8.54], [4.557, 2.524, 7.343], [8.149, 4.062, 5.733], [8.451, 0.153, 7.607], [8.473, 1.536, 8.475], [1.269, 9.244, 12.31], [4.13, 10.243, 9.859], [7.405, 5.312, 7.886], [1.557, 8.63, 9.607], [3.285, 7.091, 8.107], [7.002, 2.208, 8.545], [9.685, 7.836, 5.69], [5.844, 9.541, 12.018], [8.962, 6.132, 11.219], [7.733, 4.397, 16.455], [2.743, 7.201, 12.323], [9.917, 2.292, 12.095], [9.768, 0.993, 11.224], [7.72, 2.871, 15.857], [8.706, 1.298, 10.038], [0.487, 0.371, 10.395], [4.376, 4.826, 8.465], [1.838, 8.098, 13.327], [4.68, 6.744, 14.902], [7.655, 6.445, 10.273], [0.426, 5.718, 9.055], [0.984, 4.418, 8.222], [2.954, 10.625, 10.879], [5.826, 0.552, 12.445], [9.368, 2.627, 7.715], [7.912, 9.222, 16.758], [7.318, 6.586, 5.56], [1.026, 5.926, 5.964], [5.529, 4.662, 6.105], [1.031, 10.485, 20.008], [3.813, 6.796, 22.463], [6.3, 1.55, 24.222], [3.813, 10.295, 22.464], [9.112, 1.899, 18.91], [6.343, 6.796, 22.265], [1.096, 6.792, 22.286], [7.528, 1.364, 19.962], [6.3, 5.047, 24.219], [3.501, 1.542, 24.283], [9.996, 10.523, 18.606], [8.74, 8.544, 24.285], [1.055, 5.042, 24.242], [6.3, 8.552, 24.215], [9.07, 3.289, 22.47], [10.367, 4.995, 16.211], [6.292, 10.249, 20.214], [6.189, 8.749, 17.523], [5.059, 8.548, 20.664], [2.595, 5.074, 17.491], [10.412, 8.454, 16.606], [6.342, 10.303, 22.261], [2.352, 6.793, 23.866], [4.986, 9.2, 15.882], [1.029, 6.68, 20.237], [9.132, 5.044, 17.861], [10.188, 1.541, 22.765], [1.556, 3.639, 16.689], [7.593, 10.294, 23.85], [5.165, 7.09, 18.178], [1.097, 10.294, 22.284], [5.056, 1.448, 20.621], [5.272, 4.984, 20.556], [2.352, 3.292, 23.865], [7.452, 8.928, 19.25], [10.185, 5.041, 22.768], [5.309, 10.348, 18.414], [7.593, 6.794, 23.852], [2.352, 10.293, 23.866], [9.07, 10.292, 22.468], [2.441, 10.233, 18.702], [3.026, 2.224, 17.108], [6.345, 3.292, 22.262], [1.321, 3.56, 20.257], [4.649, 3.992, 13.231], [8.23, 6.787, 17.395], [7.593, 3.29, 23.851], [3.5, 8.543, 24.282], [4.931, 5.046, 22.746], [6.291, 3.226, 20.075], [4.382, 6.763, 19.963], [1.097, 3.287, 22.283], [3.816, 3.294, 22.466], [9.255, 8.467, 18.241], [3.784, 1.344, 18.727], [2.475, 5.142, 20.34], [4.93, 8.547, 22.744], [4.933, 1.545, 22.745], [0.116, 8.621, 20.471], [1.056, 8.544, 24.242], [8.739, 5.04, 24.283], [10.336, 6.656, 18.633], [10.186, 8.543, 22.768], [8.075, 3.793, 19.174], [8.41, 1.917, 17.019], [2.372, 1.859, 20.053], [1.057, 1.545, 24.242], [8.743, 1.54, 24.284], [10.37, 1.682, 20.59], [9.07, 6.793, 22.473], [3.499, 5.045, 24.28], [0.708, 2.211, 15.484], [4.959, 4.633, 16.558], [9.635, 10.685, 15.388], [4.044, 1.142, 14.786], [10.387, 4.981, 20.7], [2.424, 2.338, 13.171], [6.235, 2.457, 15.373], [5.906, 6.15, 12.671], [2.26, 4.667, 12.142], [5.202, 2.9, 18.535], [2.309, 7.518, 16.951], [2.396, 4.305, 14.777], [9.42, 6.988, 15.324], [0.223, 3.393, 13.813], [7.068, 2.67, 12.555], [8.658, 2.75, 14.521], [2.639, 7.556, 19.512], [0.214, 3.378, 18.416]]}, "run_times": ["melt and quench of 2 cells with the learned potential PET-MAD, 64 runs (161 atoms): 1,948 to 7,378 s each on 4 vCPUs (AMD EPYC, Intel Xeon).", "r²SCAN relaxation in VASP, 126 runs (161 atoms): 1,208 to 7,001 s each on 16 vCPUs (AMD EPYC, Intel Xeon).", "HSE06 single point in VASP, 4 runs (161 atoms): 1,937 to 2,268 s each on 16 vCPUs (AMD EPYC)."]}